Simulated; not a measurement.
{"formula": "KSbO3", "space_group": "R-3", "property": "electronic permittivity and Born charges", "method": {"name": "HSE06 perturbation theory, with the ions held, on the structure from r²SCAN", "program": "dft", "known_error": "In our tests of HSE06 on 19 crystals without moments, the electronic permittivity was typically 2% from the measured one, and at worst 35% too low."}, "notes": ["The indices and the reflectance, at normal incidence, hold well below the gap and above the vibrations, and the polarisability is by Clausius and Mossotti's relation. A single permittivity is a mean over directions, and the single index and the reflectance follow from the mean electronic permittivity. The principal indices are listed lowest first, and the birefringence is their spread.", "Tensors have x along a and y in the plane of a and b, and a Born tensor is that of the atom at its site's listed position, with a row for each direction of the field.", "The structure's stability wasn't tested in HSE06.", "The values leave out spin–orbit coupling.", "The remaining notes are on the crystal's structure and ground state.", "A real form can lie above another if it is made at high pressure or temperature. DFT can also misrank two forms, as r²SCAN puts rutile above anatase, and hcp Co above bcc.", "The gap in r²SCAN is typically 20 to 30% too narrow, by our tests."], "caution": "The crystal's structure or ground state is in some doubt; see the notes after the results.", "values": {"electronic_permittivity": 2.93, "refractive_index": 1.71, "principal_refractive_indices": [1.605, 1.763, 1.763], "birefringence": 0.158, "reflectance_below_the_gap": 0.069, "electronic_polarisability_Å3_per_formula_unit": 7.2, "electronic_permittivity_tensor": [[3.11, 0, 0], [0, 3.11, 0], [0, 0, 2.58]], "born_charges_e": [{"site": "K", "mean": 1.24, "tensor": [[1.11, 0.02, 0], [-0.02, 1.11, 0], [0, 0, 1.5]]}, {"site": "Sb", "mean": 4.21, "tensor": [[4.95, -0.01, 0], [0.01, 4.95, 0], [0, 0, 2.73]]}, {"site": "O", "mean": -1.82, "tensor": [[-2.3, -0.51, 0.13], [-0.51, -1.74, -0.15], [0.17, -0.18, -1.41]]}]}, "structure": {"cell": {"a": 5.397, "c": 18.313}, "sites": [["K", "6c", 0, 0, 0.1416], ["Sb", "6c", 0, 0, 0.336], ["O", "18f", 0.0049, 0.4, 0.9379]], "relaxed_in": "r²SCAN", "starting_structure": "a calculated one from the Materials Project"}, "ground_state": {"method": "r²SCAN", "program": "dft", "energy_above_hull_meV_per_atom": 6, "magnetic_order": "none"}, "notes_on_the_results": {"notes": ["The remaining notes are on the crystal's structure and ground state.", "The crystal lies 6 meV per atom above another structure of this formula, a measured one (COD 1011292) in space group Pn-3."]}, "run_times": {"this_property": ["HSE06 single point (10 atoms, 25 k-points): 7 s on 16 vCPUs (AMD EPYC).", "HSE06 DFPT permittivity and Born charges with their ground state (10 atoms, 25 k-points, further k-points of its own for the field's response): 28 s on 16 vCPUs (AMD EPYC).", "Together these used 9.3 vCPU-minutes."]}}